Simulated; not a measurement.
{"formula": "La4NiGe2", "space_group": "P2_1/m", "property": "orbital make-up of the electronic states", "method": {"name": "r²SCAN, with Löwdin's projections of the states", "program": "our DFT code", "known_error": "In our tests on 61 crystals, our DFT code and VASP agreed within 0.05 eV on a centre and 1 point on a share nine times in ten, but another choice of orbitals often changes a share by 10 to 60% of itself, and typically moves a centre by 0.1 eV, or by 0.3 for an early metal's d and 0.7 for a metal's p."}, "notes": ["Our DFT code projects the states on free atoms' orbitals, made orthogonal by Löwdin's method, and our own script averages over energy, so counts and shares are approximate.", "A shell's centre is the mean energy of the middle 80% of its filled states, over all its element's atoms, and its marks are the means around their 10% and 90% points. Its count includes its share of the bonds, so a formally empty shell has one too.", "Energies are from the Fermi level, and states are counted down to −12 eV, or −17 for La 5d, Ge 4s and Ge 4p. A shell may have gaps between its marks, so its centre is a mean and needn't be a level. Weight in a distant band can pull a mark far out, and the centre too.", "Densities of states are of both spins, and are converged to about 5%, except beside narrow peaks and in dips. Those at the Fermi level are averaged over about 0.1 eV, so beside a steep edge they take in its tail.", "The rest of the states lies in shells that aren't named, such as most elements' outer s, or in no orbital, as between the atoms. Most metals' empty p shells aren't projected on, so their neighbours' counts and shares take in part of that weight.", "The d shell of La is wide enough to take in part of the neighbours' states, so its weight in the filled states and at the Fermi level can be too high.", "The f shell of La is empty in the free atom, so its count is mixed in from other states, and its weight in the filled states and at the Fermi level depends much on the projection."], "values": {"filled_shells": {"La 5d": {"electrons_per_atom": 2.1, "centre_eV": -1.75, "lower_mark_eV": -5.0, "upper_mark_eV": -0.4}, "La 4f": {"electrons_per_atom": 0.2, "centre_eV": -1.4, "lower_mark_eV": -3.2, "upper_mark_eV": -0.3}, "Ni 3d": {"electrons_per_atom": 8.8, "centre_eV": -2.31, "lower_mark_eV": -2.9, "upper_mark_eV": -1.5}, "Ge 4s": {"electrons_per_atom": 1.4, "centre_eV": -8.01, "lower_mark_eV": -8.4, "upper_mark_eV": -6.8}, "Ge 4p": {"electrons_per_atom": 3.0, "centre_eV": -1.8, "lower_mark_eV": -3.2, "upper_mark_eV": -0.7}}, "states_at_the_fermi_level_per_eV_per_atom": 0.47, "mean_states_per_eV_per_atom_in_ranges_from_the_fermi_level": {"−1.5 to 0 eV": 0.78, "−0.3 to 0 eV": 0.55, "0 to 0.3 eV": 0.64, "0 to 1.5 eV": 1.05}, "shares_at_the_fermi_level_percent": {"La 5d": 68, "Ge 4p": 7, "La 4f": 6, "Ni 3d": 6, "Ge 4s": 1, "the rest": 13}, "states_at_the_fermi_level_per_eV_per_atom_of_its_element": {"La 5d": 0.56, "La 4f": 0.053, "Ni 3d": 0.19, "Ge 4s": 0.012, "Ge 4p": 0.11}}, "structure": {"cell": {"a": 6.641, "b": 6.916, "c": 8.927, "beta": 105.87}, "sites": [["La", "2e", 0.1678, 0.25, 0.0991], ["La", "2e", 0.7669, 0.25, 0.6255], ["La", "4f", 0.3054, 0.0028, 0.7435], ["Ni", "2e", 0.4437, 0.25, 0.3943], ["Ge", "2e", 0.1066, 0.25, 0.4322], ["Ge", "2e", 0.6785, 0.25, 0.9536]], "relaxed_in": "r²SCAN", "starting_structure": "a calculated one from the Alexandria database"}, "ground_state": {"method": "r²SCAN", "program": "our DFT code", "energy_above_hull_meV_per_atom": 89, "magnetic_order": "none"}, "notes_on_the_results": {"notes": ["Within 1.5 eV of the Fermi level the density of states, per eV and atom and averaged over about 0.1 eV, is highest (1.32) at −1.40 eV. Within 1.5 eV of the Fermi level it is lowest (0.46) at +0.05 eV."]}, "run_times": {"this_property": ["Our DFT code, r²SCAN single point with density of states (14 atoms, 120 k-points, 880-point k-mesh for the density of states): 61 s on 16 vCPUs (AMD EPYC)."]}}